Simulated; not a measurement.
{"material": "P6/mmm YSi₂(10-10) on P4/nmm ZrS(001)", "family": "joints between two conductors", "design": {"substrate": "ZrS", "film": "YSi2 P6/mmm", "fit": 1}, "method": "One abrupt interface between two stoichiometric slabs in vacuum, at 0 K, with the film strained to the substrate. Indices are on the axes of each space group's standard setting. Each crystal was relaxed beforehand in r²SCAN+rVV10 in VASP. The learned potential PET-MAD ranked its faces and endings, and with D3 chose the arrangement, and but for magnetic metals and some other magnets set the film's thinning and inner displacements and each slab's far face, which DFT holds as they are. r²SCAN+rVV10 in our DFT code (PAW, 480 eV, dipole correction) relaxed up to 6 Å on each side of the interface, and the same atoms of each slab alone, for up to three pairs of endings. The values are those of the pair with the highest work of separation less the cost of its two cuts, which is the potential's less what the bare slabs gain in DFT.", "check_against_measurements": {"summary": "The works were compared with published values for 30 pairs. The 6 pairs of solid elements, whose values rest on estimated surface energies, were 0.27 J/m² off (root mean square), but the 24 of a metal on a carbide, nitride or boride, mostly measured as liquid drops and then raised by 28% (the median by which the solid metals' calculated surface energies exceed their liquids' measured surface tensions), were 1.3 J/m² too high on average, and their differences hardly beat predicting none (1.15 against 1.26 J/m²). The work functions of 41 faces, nearly all of elements, were 0.31 eV off, and 0.11 eV too low on average. Works between other compounds, and the distance, are unchecked. About a fifth of the library was added after this comparison: most of its magnets, ordered alloys and semimetals, every crystal of over 24 atoms, and those with Pr, Nd or a noble gas.", "properties": {"work of separation": {"bar": "missed, with an error in a change of 1.18 J/m², against a bar of 0.45 and 1.44 for predicting no change", "least_change_taken_as_resolved": "1.45 J/m²"}, "contact potential": {"bar": "missed, with an error in a change of 0.41 eV, against a bar of 0.30 and 0.82 for predicting no change", "least_change_taken_as_resolved": "0.45 eV"}}}, "warnings": ["Nothing tests how far the two crystals would react in time, or whether this interface could be grown. Other faces, endings or oxygen contents can give very different values."], "substrate": {"formula": "ZrS", "space_group": "P4/nmm", "lattice_lengths_A": [3.592, 3.592, 5.526], "face": "(001)", "cells_in_the_ending": 1, "outer_planes_before_relaxing": "S, Zr at 0.6 Å, Zr at 2.7 Å", "on_the_relaxed_bare_face": "each element's outermost atom lies at a depth of 0.0 Å for S and 0.7 Å for Zr", "bare_work_function_eV": 3.33}, "film": {"formula": "YSi2", "space_group": "P6/mmm", "lattice_lengths_A": [4.067, 4.067, 3.975], "face": "(10-10)", "cells_in_the_ending": 1, "outer_planes_before_relaxing": "Si, Y at 1.2 Å, Si at 2.3 Å", "on_the_relaxed_bare_face": "each element's outermost atom lies at a depth of 0.0 Å for Si and 1.1 Å for Y", "note": "The lattice lengths are the unstrained crystal's, and the bare levels the strained film's.", "bare_work_function_eV": 4.53}, "fit": "4 cells of YSi₂(10-10) on 5 of ZrS(001), with [1-210] along [120], in 64.5 Å² and 108 atoms; the film is strained by +1.0% and −1.2% in the plane and +0.7% along its normal", "values": {"work_of_separation_J_per_m2": 0.65, "shortest_distance_across_A": 2.79, "contact_potential_eV": 1.21}, "standard_errors": {}, "definitions": {"work_of_separation_J_per_m2": "The energy to part the interface into two relaxed slabs, with the film still strained.", "shortest_distance_across_A": "The shortest distance between an atom of the substrate and one of the film.", "contact_potential_eV": "The film's work function less the substrate's, on the bare faces that join."}, "search": ["the learned potential PET-MAD, with D3's dispersion, relaxed 32 placings, and has a work of separation of 0.50 J/m² for this one", "ZrS ends, before relaxing and in one cell of its face, in S, Zr at 0.6 Å, Zr at 2.7 Å", "YSi₂ ends, before relaxing and in one cell of its face, in Si, Y at 1.2 Å, Si at 2.3 Å"], "other_endings": [], "bonding": "shortest distance across 2.79 Å (Si–S, the film's atom first); contacts within 1.17 times their covalent radii and 0.7 Å of both atoms' shortest: Y–S 1.6 per nm² at 2.96 Å, Si–Zr 6.2 per nm² at 3.12–3.16 Å", "structure": {"cell_A": [[3.592, 7.184, 0.0], [-7.184, 3.592, 0.0], [0.0, 0.0, 43.2]], "symbols": "S Zr Zr S S Zr Zr S S Zr Zr S S Zr Zr S S Zr Zr S S Zr Zr S S Zr Zr S S Zr Zr S S Zr Zr S S Zr Zr S S Zr Zr S S Zr Zr S S Zr Zr S S Zr Zr S S Zr Zr S Si Y Si Si Y Si Si Y Si Si Y Si Si Y Si Si Y Si Si Y Si Si Y Si Si Y Si Si Y Si Si Y Si Si Y Si Si Y Si Si Y Si Si Y Si Si Y Si", "substrate_atoms": 60, "positions_from_the_learned_potential_A": [[-1.8, 3.58, 6.75], [-3.6, 5.38, 7.47], [-1.8, 3.58, 9.42], [-3.59, 5.38, 10.13], [-1.8, 3.59, 12.44], [-3.59, 5.39, 13.07], [-1.8, 3.59, 15.13], [-3.59, 5.39, 15.76], [-1.78, 3.61, 18.09], [-3.59, 5.39, 18.61], [-1.8, 3.63, 20.81], [-3.62, 5.42, 21.17], [-1.8, 7.17, 6.75], [-3.6, 8.97, 7.47], [-1.8, 7.17, 9.42], [-3.59, 8.97, 10.13], [-1.8, 7.18, 12.44], [-3.59, 8.98, 13.07], [-1.8, 7.18, 15.13], [-3.59, 8.98, 15.76], [-1.78, 7.18, 18.09], [-3.58, 8.99, 18.62], [-1.75, 7.19, 20.81], [-3.56, 8.95, 21.18], [-5.39, 3.58, 6.75], [-0.01, 1.79, 7.47], [-5.39, 3.58, 9.42], [0.0, 1.79, 10.13], [-5.39, 3.59, 12.44], [0.0, 1.8, 13.07], [-5.39, 3.59, 15.13], [0.0, 1.8, 15.76], [-5.38, 3.6, 18.03], [0.01, 1.8, 18.62], [-5.39, 3.59, 20.66], [-0.02, 1.77, 21.18], [1.79, 3.58, 6.75], [-0.01, 5.38, 7.47], [-5.39, 7.17, 9.42], [0.0, 5.38, 10.13], [1.8, 3.59, 12.44], [0.0, 5.39, 13.07], [1.8, 3.59, 15.13], [0.0, 5.39, 15.76], [1.79, 3.61, 18.09], [0.0, 5.4, 18.76], [1.76, 3.59, 20.8], [0.0, 5.39, 21.43], [1.79, 7.17, 6.75], [-0.01, 8.97, 7.47], [1.8, 7.17, 9.42], [0.0, 8.97, 10.13], [1.8, 7.18, 12.44], [0.0, 8.98, 13.07], [1.8, 7.18, 15.13], [0.0, 8.98, 15.76], [1.79, 7.18, 18.1], [-3.59, 1.8, 18.62], [1.8, 7.16, 20.82], [-3.57, 1.84, 21.19], [-3.58, 2.72, 36.45], [-2.68, 9.01, 35.36], [-1.79, 6.31, 34.18], [-0.89, 8.11, 32.96], [-3.58, 7.21, 31.75], [-0.89, 8.11, 30.64], [-3.58, 2.72, 29.45], [-2.69, 9.01, 28.31], [-1.76, 6.28, 27.13], [-0.85, 8.03, 25.9], [-3.59, 7.21, 24.78], [-0.96, 8.24, 23.62], [-1.79, 6.31, 36.45], [-4.48, 5.41, 35.36], [-3.59, 2.72, 34.18], [-2.68, 4.51, 32.96], [-5.38, 3.62, 31.75], [-2.69, 4.52, 30.64], [-1.79, 6.31, 29.45], [-4.48, 5.41, 28.31], [-3.56, 2.68, 27.12], [-2.61, 4.46, 25.91], [-5.38, 3.62, 24.9], [-2.82, 4.5, 23.62], [0.01, 0.92, 36.45], [0.91, 7.21, 35.36], [1.8, 4.52, 34.18], [2.71, 6.31, 32.96], [0.01, 5.41, 31.75], [2.7, 6.31, 30.64], [0.01, 0.93, 29.45], [0.9, 7.21, 28.34], [1.79, 4.55, 27.13], [2.61, 6.38, 25.91], [0.01, 5.42, 24.28], [2.83, 6.33, 23.63], [1.8, 4.51, 36.45], [-0.89, 3.62, 35.36], [0.01, 0.93, 34.18], [0.91, 2.72, 32.96], [-1.79, 1.82, 31.75], [0.91, 2.72, 30.64], [1.81, 4.52, 29.45], [-0.89, 3.62, 28.34], [-0.01, 0.97, 27.12], [0.86, 2.81, 25.9], [-1.79, 1.83, 24.66], [0.98, 2.59, 23.62]], "relaxed_positions_A": [[-1.8, 3.58, 6.75], [-3.6, 5.38, 7.47], [-1.8, 3.58, 9.42], [-3.59, 5.38, 10.13], [-1.8, 3.59, 12.44], [-3.59, 5.39, 13.07], [-1.8, 3.59, 15.13], [-3.59, 5.39, 15.76], [-1.77, 3.6, 18.05], [-3.61, 5.37, 18.53], [-1.76, 3.66, 20.76], [-3.64, 5.43, 21.13], [-1.8, 7.17, 6.75], [-3.6, 8.97, 7.47], [-1.8, 7.17, 9.42], [-3.59, 8.97, 10.13], [-1.8, 7.18, 12.44], [-3.59, 8.98, 13.07], [-1.8, 7.18, 15.13], [-3.59, 8.98, 15.76], [-1.79, 7.17, 18.06], [-3.57, 9.0, 18.54], [-1.73, 7.16, 20.76], [-3.55, 8.94, 21.13], [-5.39, 3.58, 6.75], [-0.01, 1.79, 7.47], [-5.39, 3.58, 9.42], [0.0, 1.79, 10.13], [-5.39, 3.59, 12.44], [0.0, 1.8, 13.07], [-5.39, 3.59, 15.13], [0.0, 1.8, 15.76], [-5.39, 3.59, 17.98], [0.02, 1.78, 18.54], [-5.39, 3.59, 20.59], [-0.03, 1.75, 21.15], [1.79, 3.58, 6.75], [-0.01, 5.38, 7.47], [-5.39, 7.17, 9.42], [0.0, 5.38, 10.13], [1.8, 3.59, 12.44], [0.0, 5.39, 13.07], [1.8, 3.59, 15.13], [0.0, 5.39, 15.76], [1.79, 3.61, 18.06], [0.0, 5.39, 18.7], [1.73, 3.63, 20.76], [0.0, 5.39, 21.44], [1.79, 7.17, 6.75], [-0.01, 8.97, 7.47], [1.8, 7.17, 9.42], [0.0, 8.97, 10.13], [1.8, 7.18, 12.44], [0.0, 8.98, 13.07], [1.8, 7.18, 15.13], [0.0, 8.98, 15.76], [1.77, 7.18, 18.06], [-3.61, 1.82, 18.54], [1.76, 7.13, 20.76], [-3.56, 1.85, 21.15], [-3.59, 2.71, 36.45], [-2.69, 9.0, 35.36], [-1.79, 6.31, 34.17], [-0.89, 8.1, 32.95], [-3.59, 7.21, 31.75], [-0.89, 8.1, 30.64], [-3.59, 2.72, 29.44], [-2.69, 9.0, 28.35], [-1.78, 6.29, 27.14], [-0.86, 8.02, 25.89], [-3.58, 7.21, 24.77], [-0.99, 8.22, 23.62], [-1.79, 6.3, 36.45], [-4.48, 5.41, 35.36], [-3.59, 2.72, 34.17], [-2.69, 4.51, 32.95], [-5.38, 3.61, 31.75], [-2.69, 4.51, 30.64], [-1.79, 6.31, 29.44], [-4.48, 5.41, 28.35], [-3.58, 2.68, 27.14], [-2.63, 4.48, 25.91], [-5.38, 3.62, 24.92], [-2.79, 4.46, 23.63], [0.0, 0.91, 36.45], [0.9, 7.2, 35.36], [1.8, 4.51, 34.17], [2.7, 6.3, 32.95], [0.0, 5.41, 31.75], [2.7, 6.31, 30.64], [0.01, 0.92, 29.44], [0.9, 7.21, 28.35], [1.8, 4.54, 27.14], [2.64, 6.35, 25.91], [0.0, 5.41, 24.4], [2.8, 6.36, 23.63], [1.8, 4.51, 36.45], [-0.89, 3.61, 35.36], [0.0, 0.92, 34.17], [0.91, 2.71, 32.95], [-1.79, 1.82, 31.75], [0.9, 2.72, 30.64], [1.8, 4.51, 29.44], [-0.88, 3.61, 28.35], [0.0, 0.96, 27.14], [0.87, 2.8, 25.89], [-1.79, 1.82, 24.72], [1.0, 2.6, 23.61]], "largest_force_eV_per_A": 0.027}, "run_times": ["structure search with the learned potential PET-MAD and D3 (108 atoms): 72 s on 16 vCPUs (Intel Xeon).", "r²SCAN+rVV10 relaxation of a slab in our DFT code, 3 runs (48 to 108 atoms): 37 to 233 s each on 16 vCPUs (AMD EPYC, Intel Xeon).", "r²SCAN+rVV10 single point of a slab in our DFT code, 3 runs (48 to 108 atoms): 18 to 186 s each on 16 vCPUs (AMD EPYC, Intel Xeon)."]}